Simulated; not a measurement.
{"formula": "CeNi4Cd", "space_group": "F-43m", "property": "optical response and colour of a metal", "method": {"name": "r²SCAN", "program": "dft", "known_error": "In our tests on 21 metals, its reflectance near 633 nm missed the measured one by 4 percentage points in the median, but by 19 to 28 in copper, TiN and AuAl₂, and in an earlier test by 38 in VN."}, "notes": ["The spectrum is that of independent particles, without local fields or spin–orbit coupling. The free electrons' damping isn't calculated, but taken as 0.1 eV. The transitions between bands are smeared by 0.1 eV, and their lifetimes, which would smooth peaks and dips, are left out.", "A reflectance is a flat surface's at normal incidence, and the colour is that of its mirror reflection in daylight. They and ε are means over polarisations. The film is free-standing and has that mean ε, and the sunlight is AM1.5G. The sphere is far smaller than the wavelength, and a value for a range is a mean over photon energy.", "These are the figures of the magnetic order that is given, and can change much with that order. The plasma energy and colour can be far off if the moments are false. Correlation, which makes the electrons of a narrow f band heavier, is left out, so the real plasma energies are probably lower. r²SCAN misplaces the f levels of Ce, so the transitions from or to them are unreliable.", "The lowest plasmon is taken as the first energy at which ε₁ rises through zero with an ε₂ under 2, or under 5 if that zero is sharp. The strongest peak of energy loss can lie far higher. Over 8 eV ε₁ often grazes zero, so the plasmon can be many eV wide, and another zero could have counted. Its energy hasn't been tested against measurement.", "The remaining notes are on the crystal's structure and ground state.", "r²SCAN leaves the 4f electron of trivalent Ce at the Fermi level, which can make an insulator a metal. A partly filled 4f shell has several states in r²SCAN, and a calculation can end in one that is up to 0.1 eV per atom above the lowest."], "caution": "The crystal's structure or ground state is in some doubt; see the notes after the results.", "values": {"unscreened_plasma_energy_of_free_electrons_eV": 1.56, "lowest_plasmon_eV": 9.27, "interband_onset_eV": null, "reflectance_percent": {"450 nm": 52, "550 nm": 64, "633 nm": 60, "650 nm": 61}, "permittivity_at_633_nm": {"ε1": -3.0, "ε2": 27}, "interband_ε2": {"0.5 eV": 75, "0.75 eV": 53, "1 eV": 42, "1.25 eV": 52, "1.5 eV": 40, "2 eV": 27, "3 eV": 14, "5 eV": 10}, "plasmonic_quality_−ε1/ε2_at_633_nm": 0.11, "colour_CIELAB": {"L*": 83, "a*": -3, "b*": 9, "C*": 10}, "sunlight_absorbed_by_an_opaque_piece_percent": 39, "daylight_through_a_10_nm_film_percent": 19, "absorption_of_a_small_sphere_in_water_um2_per_um3": {"400 to 700 nm": 15, "700 to 1350 nm": 3.3}, "mean_interband_ε2_from_800_to_2500_nm": 52}, "structure": {"cell": {"a": 7.007}, "sites": [["Ce", "4a", 0, 0, 0], ["Ni", "16e", 0.6238, 0.6238, 0.6238], ["Cd", "4c", 0.25, 0.25, 0.25]], "relaxed_in": "r²SCAN", "starting_structure": "a measured one from the Crystallography Open Database"}, "ground_state": {"method": "r²SCAN", "program": "dft", "energy_above_hull_meV_per_atom": 0, "magnetic_order": "ferrimagnetic", "kind_of_order_is_decided_in_this_method": false}, "notes_on_the_results": {"notes": ["The mean ε₁ first rises through zero at 3.93 eV, but with an ε₂ of 8.5 that is too damped to count as a plasmon. The lowest zero that is sharp, or has little loss, is the plasmon at 9.27 eV.", "Up to 8 eV, the mean ε₂ of the transitions between bands has local peaks of 81 at 0.6 eV, 53 at 1.3 eV and 11 at 4.4 eV. It is already over 1 at 0.3 eV, the lowest energy that is looked at, so no onset is given. A clear window, in which it stays under 1 just above the plasmon, is looked for only where the plasmon lies under 5 eV.", "Between 0.5 and 5 eV, a small sphere of it in water absorbs with its most prominent peak at 3.84 eV, where its cross-section for each volume is 45 μm² per μm³ and ε is −1.4 + 8.5i. The sphere's plasmon needs ε₁ near −3.5 and a small ε₂.", "The remaining notes are on the crystal's structure and ground state.", "DFT often gives a metal weak moments that the real one lacks, so this one's may not be real."]}, "run_times": {"this_property": ["r²SCAN single point with independent-particle optics (6 atoms, 1,024 k-points, 60 empty bands, spin-polarised): 12 min on 4 vCPUs (AMD EPYC)."]}}